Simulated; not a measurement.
{"material": "amorphous Al₇₆Hf₁₇Si₇ oxynitride with 8% N", "family": "amorphous high-κ oxides", "design": {"base": "Al", "second": "Si", "second_percent": 7, "third": "Hf", "third_percent": 17, "fourth": null, "fourth_percent": 0, "nitrogen": 8}, "nominal_atomic_percent": {"Al": 29.71, "Hf": 6.65, "N": 4.87, "O": 56.03, "Si": 2.74}, "method": "The learned potential PET-MAD-S 1.6 cooled 6 melts of about 101 atoms (starting temperature 3100 to 3800 K) at 69 to 83 K/ps, with its pressure corrected to DFT's, to 45% of their starting temperature, and then to 300 K in a few ps. r²SCAN+rVV10 then relaxed each glass's atoms and volume at 0 K. Springs kept the hot anions from pairing. So fast a quench leaves more disorder than a real glass has, and the composition may really crystallise or unmix. VASP then calculated the cells in r²SCAN+rVV10 at one k-point, without spin. A cell counts as relaxed if no force is over 0.15 eV/Å. A learned potential proposes how the ions follow a strain or a field, and directions in which it slides are pinned. That can leave one cell's modulus a fifth too high. The moduli are Voigt's averages, an upper bound. Neighbours are counted within 1.32 times the cation's usual distance to its three nearest anions, and their means are over the cations. The mean bond length averages each kind of bond's median. The formation energy is from the elements' crystals and molecules, whose runs had their own cutoff and k-meshes, with no correction. The electrons' responses are plain r²SCAN's. The spectrum is of independent electrons on a finer mesh, with the empty bands raised by HSE06's shift. Tauc's line is fitted where α is 30,000 to 200,000 per cm, and no gap is given where it ends well below the cells' lowest transitions. The index is at 633 nm, from ε∞ in a finite field, with that spectrum's dispersion.", "check_against_measurements": {"summary": "Against measurements on dense films and bulk glasses of oxides and oxynitrides, this method's mean error, and its root-mean-square error in a change, were: density 1% low and 5% (45 cases); Young's modulus 18% low and 21% (29 cases); index 1% high and 3% (34 cases); dielectric constant κ 3% low and 37% (76 cases); Tauc gap 13% low and 23% (31 cases, and 1 with no value). Over amorphous materials of all sorts, they were 1% high and 2% for 50 bond lengths, and 1% high and 13% for 53 coordination numbers. No formation energy or thermal conductivity was compared.", "properties": {"density": {"bar": "met", "least_change_taken_as_resolved": "12%"}, "Young's modulus": {"bar": "missed, with an error in a change of 21% (23% among films), against a bar of 11% and 64% for predicting no change", "least_change_taken_as_resolved": "26%"}, "refractive index": {"bar": "missed, with an error in a change of 4.1% among films, against a bar of 3.5% and 19% for predicting no change", "least_change_taken_as_resolved": "7%"}, "dielectric constant κ": {"bar": "missed, with an error in a change of 37% (45% among films), against a bar of 15% and 90% for predicting no change", "least_change_taken_as_resolved": "57%"}, "Tauc gap": {"bar": "missed, with an error in a change of 23%, against a bar of 9% and 39% for predicting no change", "least_change_taken_as_resolved": "26%"}, "mean bond length": {"bar": "missed, with an error in a change of 2.7% among films, against a bar of 2% and 22% for predicting no change", "least_change_taken_as_resolved": "4%"}, "mean coordination number": {"bar": "missed, with an error in a change of 13% (15% among films), against a bar of 10% and 69% for predicting no change", "least_change_taken_as_resolved": "17%"}}}, "density_g_per_cm3": {"mean": 4.556, "standard_error": 0.088, "cells": 6}, "youngs_modulus_gpa": {"mean": 165.697, "standard_error": 6.926, "cells": 6}, "refractive_index": {"mean": 1.801, "standard_error": 0.015, "cells": 4}, "static_dielectric_constant": {"mean": 10.88, "standard_error": 0.993, "cells": 4}, "tauc_gap_ev": {"mean": 5.368, "standard_error": 0.135, "cells": 4}, "mean_coordination": {"mean": 4.865, "standard_error": 0.04, "cells": 6}, "mean_bond_length_angstrom": {"mean": 1.877, "standard_error": 0.004, "cells": 6}, "formation_energy_ev_per_atom": {"mean": -3.115, "standard_error": 0.007, "cells": 6}, "reuss_lower_bound_on_youngs_modulus_gpa": 140.39, "neighbours": {"Al": {"N": {"number": 0.456, "median_distance_angstrom": 1.88}, "O": {"number": 4.183, "median_distance_angstrom": 1.822}}, "Hf": {"N": {"number": 0.575, "median_distance_angstrom": 2.133}, "O": {"number": 5.625, "median_distance_angstrom": 2.104}}, "N": {"Al": {"number": 2.733, "median_distance_angstrom": 1.88}, "Hf": {"number": 0.767, "median_distance_angstrom": 2.133}, "Si": {"number": 0.333, "median_distance_angstrom": 1.688}}, "O": {"Al": {"number": 2.221, "median_distance_angstrom": 1.822}, "Hf": {"number": 0.664, "median_distance_angstrom": 2.104}, "Si": {"number": 0.177, "median_distance_angstrom": 1.644}}, "Si": {"N": {"number": 0.588, "median_distance_angstrom": 1.688}, "O": {"number": 3.529, "median_distance_angstrom": 1.644}}}, "spectrum": {"note": "Near and below the gap it includes the defect states that so fast a quench leaves.", "photon_energy_ev": [4.4, 4.9, 5.4, 5.9, 6.4, 6.9, 7.4, 7.9, 8.4], "epsilon_2": [0.0, 0.003, 0.013, 0.127, 0.42, 0.971, 1.492, 1.918, 2.245]}, "notes_on_the_results": {"remarks": ["HSE06's highest filled and lowest empty levels at Γ, which may be a defect's, lie 5.07, 4.80, 5.40, 4.67 eV apart in the cells. It puts the six levels on each side of the gap 1.09 eV further apart, on average, than r²SCAN does.", "Tauc's line is fitted to the cells' mean r²SCAN spectrum of independent electrons, raised by that much, where α is 30,000 to 200,000 cm⁻¹. α first reaches 10,000 cm⁻¹ at 5.70 eV and 100,000 cm⁻¹ at 6.65 eV.", "The cells' own indices are 1.810, 1.780, 1.840, 1.775, and those cells' mean density is 4.565 g/cm³."]}, "run_times": ["melt and quench on the learned potential PET-MAD-S 1.6 (with VASP's single points, to correct its pressure), 6 runs (97 to 105 atoms): 3,101 to 8,051 s each on 4 vCPUs (AMD EPYC, Intel Xeon).", "r²SCAN+rVV10 relaxation in VASP, 6 runs (97 to 105 atoms): 232 to 322 s each on 16 vCPUs (AMD EPYC, Intel Xeon).", "r²SCAN response to a field in VASP, 4 runs (97 to 105 atoms): 592 to 923 s each on 16 vCPUs (AMD EPYC, Intel Xeon).", "r²SCAN+rVV10 force constants in VASP, 4 runs (97 to 105 atoms): 379 to 662 s each on 16 vCPUs (AMD EPYC, Intel Xeon).", "r²SCAN+rVV10 elastic constants in VASP, 6 runs (97 to 105 atoms): 525 to 1,143 s each on 16 vCPUs (AMD EPYC, Intel Xeon).", "HSE06 levels in VASP, 4 runs (97 to 105 atoms): 107 to 154 s each on 16 vCPUs (AMD EPYC, Intel Xeon).", "r²SCAN optical spectrum in VASP, 4 runs (97 to 105 atoms): 232 to 688 s each on 16 vCPUs (AMD EPYC, Intel Xeon)."]}